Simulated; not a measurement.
{"formula": "SmRh", "space_group": "Pm-3m", "property": "relaxed structure and formation energy", "method": {"name": "r²SCAN", "program": "our DFT code", "known_error": "On compounds of trivalent lanthanides with 4f in the core in our tests, it missed measured volumes by 1.5% and five formation enthalpies by 0.1 eV per atom on average. Its competing phases and elements may have used one too. Put on one zero, their energies agreed within 0.13 meV per atom in nine of ten, but about one magnetic run in fifty ended in another state."}, "notes": ["A learned potential took the relaxation's first steps, and DFT finished it. No distortion of lower symmetry was looked for, except any that an order of spins or orbitals brings, so the crystal may be unstable against one.", "The hull is built from a list of measured and predicted phases of these elements, in the same method. Most of those were relaxed by a learned potential and then loosely by DFT, which in a few left the potential's cell as it was.", "The states at the Fermi level are averaged over about 0.1 eV.", "A real form can lie above another if it is made at high pressure or temperature. DFT can also misrank two forms, as r²SCAN puts rutile above anatase, and hcp Co above bcc.", "Sm is calculated as trivalent, with its 4f electrons held in the core, so their moment and levels are left out. Its PAW file is pslibrary's, regenerated with an added f projector that was set by agreement with VASP."], "values": {"formation_energy_eV_per_atom": -0.766, "energy_above_hull_meV_per_atom": 8, "band_gap_eV": 0.0, "states_at_fermi_level_per_eV_per_atom": 0.57, "unenhanced_sommerfeld_coefficient_mJ_per_K2_per_mol_of_atoms": 1.35, "density_g_per_cm3": 10.0, "volume_Å3_per_atom": 21.02, "magnetic_order_without_4f_moments": "none", "dimensions_of_bonding": 3, "is_polar": false, "nearest_neighbours_Å": {"Sm–Rh": 3.01}, "neighbours": {"Sm": "8 Rh at 3.01 Å and 6 Sm at 3.48 Å", "Rh": "8 Sm at 3.01 Å and 6 Rh at 3.48 Å"}, "lowest_mixture_of_other_formulas": [{"formula": "Sm5Rh4", "space_group": "Pnma", "share_of_atoms": 0.75, "formation_energy_eV_per_atom": -0.751, "structure_is_from": "the Materials Project"}, {"formula": "SmRh2", "space_group": "Fd-3m", "share_of_atoms": 0.25, "formation_energy_eV_per_atom": -0.749, "structure_is_from": "the Materials Project"}], "energy_above_that_mixture_meV_per_atom": -16}, "measured": ["Measured at an unlisted temperature: a = 3.466 Å (Loebich and Raub, Journal of the Less-Common Metals 46, 1, 1976; COD 1522389). The relaxed volume is 1.0% larger.", "Measured: volume 20.82 Å³/atom (diffraction).", "Measured: volume 20.78 Å³/atom (diffraction)."], "structure": {"cell": {"a": 3.477}, "sites": [["Sm", "1a", 0, 0, 0], ["Rh", "1b", 0.5, 0.5, 0.5]], "relaxed_in": "r²SCAN", "before_relaxation": {"source": "a measured one from the Crystallography Open Database", "space_group": "Pm-3m", "cell": {"a": 3.466}, "sites": [["Sm", "1a", 0, 0, 0], ["Rh", "1b", 0.5, 0.5, 0.5]]}}, "notes_on_the_results": {"notes": ["The formation energy is relative to rhombohedral Sm (with weak antiferromagnetic 5d moments in r²SCAN; another order or stacking of that metal may lie slightly lower) and fcc Rh.", "The crystal lies 8 meV per atom above another structure of this formula, one built by analogy with a form of CeRh, in space group Cmcm. That structure has a formation energy of −0.774 eV per atom and 21.9 Å³ per atom, and is listed with 4 atoms in its primitive cell. On its own mesh of k-points, that structure's gap is zero in r²SCAN.", "The relaxed crystal is itself among the listed phases, one from the Materials Project, and the Materials Project or the COD lists a sample in its space group.", "Formation energies here have false steps from one lanthanide to the next. The energy above the hull mostly cancels these steps. These calculations overstate the lanthanides' contraction. In our r²SCAN tests against measured cells, insulators' volumes were typically 2% too large with Pr or Nd and 1 to 2% too small with Dy to Tm, against 0.5% too large with Y, La or Lu.", "No lower state came from starting with parallel spins. The first, coarse run had moments, which died in the relaxation.", "In r²SCAN the crystal came out without moments, but a metal with much Sm can have a lower state with weak 5d moments, as the element has. Its formation energy, and any height above the hull, would then be slightly too high."]}, "run_times": {"relaxation_and_ground_state": ["Our DFT code, r²SCAN single point, 4 runs (2 atoms): from 5 s (1,372 k-points, light settings) to 9 s (1,372 k-points, spin-polarised, light settings) on 4 vCPUs (AMD EPYC), summing to 28 s.", "Our DFT code, r²SCAN relaxation, 3 runs (2 atoms, 4 steps): from 13 s (2,000 k-points, spin-polarised) to 15 s (5,324 k-points) on 4 vCPUs (AMD EPYC), summing to 41 s.", "Our DFT code, r²SCAN single point with band energies (2 atoms, 11×11×11 k-mesh, bands at 190 k-points): 10 s on 4 vCPUs (Intel Xeon).", "Together these used 5.3 vCPU-minutes."]}}